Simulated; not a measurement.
{"material": "amorphous SiO₂/largely crystalline HfO₂ with an oxide layer of 75% Ga and 25% Al", "family": "dipole layers between amorphous silica and largely crystalline hafnia", "design": {"dopant": "Al", "codopant": "Ga", "share": 75}, "added_cations_1e14_per_cm2": {"Al": 1.81, "Ga": 5.44}, "method": "Learned potentials made this structure. NEP89 quenched the two films, and PET-MAD relaxed them, and then, with every mass set to 25 u, melted the middle of the stack at 5000 K, held it at 3200 K for 4.5 ps, cooled it to 1400 K in 9 ps and then to 100 K, and relaxed it. r²SCAN at 500 eV (PAW, Γ point, dipole correction) then relaxed it for up to 12 steps, towards 0.12 eV/Å. Atoms tagged 0 stayed where the potentials put them, and those tagged 2 moved as one body. The undoped stacks' and crystalline oxides' values were calculated beforehand in the DFT code, with the same PAW files. A threshold shift is the vacuum step of a blank, which is the same stack with a layer of HfO₂, less this stack's.", "check_against_measurements": "This method missed its check: for six elements, differences between mean shifts were 0.32 V off, where 0.25 was allowed and predicting no change gives 0.44. That supports a large change's direction, and not its size. The other quantities are unchecked. Measured with Al alone, in other stacks: +40 mV for each 10¹⁴/cm² (Suarez-Segovia et al., IEEE Electron Device Letters), and +0.12 V for 0.56 nm of its oxide (Zheng et al., IEEE Transactions on Electron Devices, 2022). No measured shift was compared for Ga.", "limits": "There is no silicon channel, gate metal or fixed charge, and the layer was put at the interface by hand. The potentials have no explicit long-range electrostatics. PET-MAD's energies favour large dipoles more than r²SCAN's do, so it probably exaggerates differences between layers. The slab's free faces can set its gap. The melt's height is fixed by an assumed volume for each oxide, which the added thickness mostly repeats.", "note": "This is one small glass. Its step scatters from glass to glass by 0.6 to 1.2 V, depending on the layer, so only the mean of many is a prediction. A state's shares are as the DFT code divides it among the atoms, and another division would give other shares.", "zero_of_the_shifts": "The blank only adds HfO₂ to HfO₂, which should shift nothing, yet its vacuum step lies 0.26 ± 0.05 V from that of the stack with no layer, for an unknown cause. So the zero of these shifts is unsure by about that much, and those from the blank were mostly more negative than the measured ones.", "threshold_shift_of_all_cells_V": {"mean": 0.098, "standard_error": 0.073, "cells": 128, "mean_from_the_stack_with_no_layer": 0.363}, "r2SCAN": {"vacuum_step_hafnia_less_silica_eV": -1.412, "slab_gap_eV": 3.768, "highest_filled_state_shares": {"O": 0.95, "Si": 0.0, "Hf": 0.05, "Ga": 0.0, "Al": 0.0}, "lowest_empty_state_shares": {"O": 0.54, "Si": 0.02, "Hf": 0.1, "Ga": 0.33, "Al": 0.01}, "threshold_shift_V": -0.196, "largest_force_left_eV_per_angstrom": 0.08, "dopants": {"Al": {"effective_coordination_number": 3.95, "oxygen_bond_angstrom": 1.765, "share_of_its_oxygens_on_Si": 0.38, "share_of_its_oxygens_on_Hf": 0.62}, "Ga": {"effective_coordination_number": 4.17, "oxygen_bond_angstrom": 1.886, "share_of_its_oxygens_on_Si": 0.47, "share_of_its_oxygens_on_Hf": 0.53}}, "Si_O_Si_bridges": 41, "oxygens_on_one_Si": 14, "O_O_bonds": 0}, "structure_from_the_learned_potentials": {"cell_angstrom": [10.5, 10.5, 28.0], "elements": "O O O Si O Si O Si O O O Si Si O Si O Si O O Si O O O Si Si O O O Si Si O Si O Si O Si O Si O Si O O Si O Si O O O O Si O O O O O O O O O O Si O Si O Si O O O O O Si O Hf Hf O Hf O O O O O O Hf O Hf Hf O Hf O Hf O O O O O Hf Hf Hf O O Hf O Hf O O O O Hf Hf O O O Hf O O O Hf O O Hf O O O Hf O O O O O O Hf O Hf O O O Hf O O Hf O O Hf O Ga Ga Al O O O O Ga O O O Ga O Ga O O Ga O O Al", "tags": "11101001101000111110100100000011100101010110010010110101001111001000111022211212212212111122111211121212112121212212112221222121211121221212122111111111111111111111", "positions_angstrom": [[2.529, 5.802, 9.744], [6.417, 1.961, 13.401], [4.58, 0.262, 9.62], [3.048, 6.274, 8.267], [5.606, 5.74, 9.782], [3.704, 4.766, 5.802], [3.866, 1.414, 7.312], [3.169, 3.0, 11.037], [4.118, 9.583, 16.876], [5.513, 8.206, 5.187], [6.277, 4.917, 12.422], [8.765, 9.824, 6.12], [5.03, 0.634, 8.129], [2.208, 0.648, 5.363], [3.37, 0.033, 10.693], [4.026, 6.188, 11.856], [5.674, 7.096, 8.858], [7.62, 9.906, 10.935], [8.518, 1.45, 9.65], [8.962, 6.721, 6.311], [4.639, 3.638, 10.876], [8.94, 5.704, 7.591], [10.147, 10.12, 5.276], [2.457, 5.742, 11.371], [7.987, 1.631, 8.107], [7.657, 6.452, 5.34], [0.04, 3.918, 8.748], [5.44, 9.821, 7.238], [5.764, 9.775, 5.631], [8.961, 4.293, 8.387], [3.226, 1.45, 11.556], [7.457, 8.299, 11.129], [0.514, 1.446, 8.683], [3.611, 1.467, 5.712], [2.461, 5.691, 5.199], [5.24, 5.113, 11.243], [8.666, 0.412, 7.31], [9.525, 4.75, 14.019], [1.766, 6.825, 7.446], [0.807, 10.377, 8.854], [6.324, 6.992, 7.385], [8.417, 4.402, 9.934], [6.057, 0.555, 14.1], [6.371, 1.542, 8.179], [6.106, 6.777, 5.779], [9.663, 0.444, 11.992], [8.414, 3.063, 7.457], [5.112, 5.533, 5.376], [10.008, 9.753, 9.612], [1.471, 6.856, 5.837], [6.723, 7.978, 9.697], [2.055, 10.206, 9.828], [4.819, 0.511, 5.035], [2.372, 4.173, 11.877], [8.879, 8.308, 6.716], [8.197, 2.906, 12.121], [3.632, 4.993, 7.422], [3.628, 3.132, 5.39], [3.581, 9.235, 11.597], [0.364, 3.971, 14.487], [8.998, 0.144, 10.529], [8.878, 7.65, 11.532], [1.202, 9.896, 5.782], [1.726, 8.403, 5.302], [9.187, 3.821, 11.274], [1.096, 9.805, 7.386], [4.09, 7.516, 8.466], [7.354, 10.024, 5.303], [9.584, 5.016, 12.366], [2.373, 2.914, 9.63], [0.776, 2.777, 9.534], [10.402, 6.494, 5.569], [4.012, 9.411, 22.531], [9.269, 9.406, 22.543], [5.159, 0.658, 22.965], [2.81, 9.302, 18.824], [9.785, 9.366, 18.769], [0.232, 2.406, 21.146], [1.64, 7.7, 19.332], [5.484, 5.91, 21.146], [5.155, 4.16, 22.96], [3.89, 5.904, 16.828], [4.008, 5.907, 22.53], [8.015, 2.406, 20.96], [4.615, 8.239, 12.967], [1.35, 0.658, 21.428], [6.844, 4.216, 19.36], [10.36, 7.435, 16.112], [8.384, 0.785, 17.327], [7.873, 5.887, 18.652], [0.235, 9.408, 21.148], [8.01, 5.909, 20.959], [1.504, 0.685, 19.238], [1.371, 4.083, 19.148], [3.808, 4.033, 18.478], [1.344, 7.656, 21.424], [5.438, 0.637, 17.588], [2.907, 2.281, 18.784], [6.982, 7.627, 19.351], [2.718, 0.662, 22.903], [10.443, 0.376, 17.786], [10.412, 7.652, 22.958], [5.241, 4.325, 16.926], [5.154, 7.658, 22.961], [5.428, 3.991, 15.066], [6.82, 0.586, 19.289], [7.973, 0.658, 22.921], [5.079, 7.594, 16.766], [4.009, 2.407, 22.532], [4.077, 0.598, 19.125], [2.758, 5.904, 20.941], [8.969, 7.087, 17.425], [1.346, 4.156, 21.425], [2.763, 9.419, 20.943], [9.748, 6.322, 14.484], [5.49, 9.411, 21.151], [7.825, 2.491, 18.804], [9.78, 1.987, 18.904], [2.715, 4.159, 22.899], [9.266, 2.403, 22.542], [0.23, 5.905, 21.142], [1.25, 6.413, 17.028], [7.969, 7.658, 22.916], [6.6, 4.158, 21.442], [10.412, 4.155, 22.96], [6.142, 2.543, 17.601], [2.762, 2.406, 20.942], [4.845, 10.153, 13.657], [2.716, 7.66, 22.893], [6.1, 0.761, 15.692], [7.879, 9.327, 18.843], [9.023, 4.238, 18.048], [9.264, 5.904, 22.542], [6.728, 9.182, 17.093], [7.968, 4.157, 22.916], [8.018, 9.416, 20.96], [2.617, 6.006, 18.468], [10.416, 0.655, 22.963], [9.71, 9.532, 15.967], [6.604, 0.659, 21.445], [3.611, 1.683, 16.886], [5.489, 2.408, 21.152], [6.599, 7.659, 21.443], [0.041, 2.943, 10.986], [7.902, 10.24, 15.87], [8.448, 1.377, 13.055], [0.051, 3.422, 18.202], [6.372, 7.977, 12.284], [4.711, 7.656, 14.87], [1.663, 0.754, 14.727], [0.854, 2.389, 16.953], [2.824, 0.204, 16.062], [7.577, 10.302, 13.991], [8.15, 4.119, 14.509], [4.012, 7.668, 18.561], [0.094, 10.183, 14.257], [6.431, 5.965, 17.22], [10.244, 7.208, 12.645], [0.384, 8.463, 13.928], [1.6, 9.734, 17.13], [0.636, 2.341, 15.103], [9.672, 1.309, 14.51], [1.377, 6.689, 12.025], [6.581, 3.776, 13.739]]}, "structure_after_r2SCAN": {"cell_angstrom": [10.5, 10.5, 28.0], "elements": "O O O Si O Si O Si O O O Si Si O Si O Si O O Si O O O Si Si O O O Si Si O Si O Si O Si O Si O Si O O Si O Si O O O O Si O O O O O O O O O O Si O Si O Si O O O O O Si O Hf Hf O Hf O O O O O O Hf O Hf Hf O Hf O Hf O O O O O Hf Hf Hf O O Hf O Hf O O O O Hf Hf O O O Hf O O O Hf O O Hf O O O Hf O O O O O O Hf O Hf O O O Hf O O Hf O O Hf O Ga Ga Al O O O O Ga O O O Ga O Ga O O Ga O O Al", "tags": "11101001101000111110100100000011100101010110010010110101001111001000111022211212212212111122111211121212112121212212112221222121211121221212122111111111111111111111", "positions_angstrom": [[2.485, 5.769, 9.711], [6.11, 2.136, 13.27], [4.588, 0.256, 9.619], [3.048, 6.274, 8.267], [5.587, 5.726, 9.73], [3.704, 4.766, 5.802], [3.866, 1.414, 7.312], [3.141, 2.971, 11.014], [3.611, 9.531, 16.608], [5.513, 8.206, 5.187], [6.208, 4.985, 12.368], [8.765, 9.824, 6.12], [5.03, 0.634, 8.129], [2.208, 0.648, 5.363], [3.338, 0.029, 10.64], [3.959, 6.176, 11.775], [5.66, 7.097, 8.839], [7.577, 9.911, 10.913], [8.508, 1.438, 9.657], [8.962, 6.721, 6.311], [4.594, 3.636, 10.822], [8.94, 5.704, 7.591], [10.147, 10.12, 5.276], [2.392, 5.705, 11.333], [7.987, 1.631, 8.107], [7.657, 6.452, 5.34], [0.04, 3.918, 8.748], [5.44, 9.821, 7.238], [5.764, 9.775, 5.631], [8.961, 4.293, 8.387], [3.227, 1.428, 11.542], [7.395, 8.304, 11.115], [0.424, 1.476, 8.589], [3.611, 1.467, 5.712], [2.461, 5.691, 5.199], [5.184, 5.114, 11.175], [8.666, 0.412, 7.31], [9.319, 4.798, 13.933], [1.766, 6.825, 7.446], [0.757, 10.423, 8.817], [6.324, 6.992, 7.385], [8.375, 4.397, 9.896], [5.708, 0.676, 13.801], [6.371, 1.542, 8.179], [6.106, 6.777, 5.779], [9.558, 0.424, 12.078], [8.414, 3.063, 7.457], [5.112, 5.533, 5.376], [10.014, 9.778, 9.655], [1.471, 6.856, 5.837], [6.672, 7.997, 9.686], [2.013, 10.378, 9.768], [4.819, 0.511, 5.035], [2.333, 4.139, 11.851], [8.879, 8.308, 6.716], [8.064, 2.855, 11.958], [3.632, 4.993, 7.422], [3.628, 3.132, 5.39], [3.404, 9.1, 11.36], [0.157, 4.059, 14.454], [8.96, 0.136, 10.543], [8.824, 7.661, 11.466], [1.202, 9.896, 5.782], [1.726, 8.403, 5.302], [9.118, 3.774, 11.216], [1.096, 9.805, 7.386], [4.09, 7.516, 8.466], [7.354, 10.024, 5.303], [9.468, 4.977, 12.285], [2.335, 2.861, 9.617], [0.741, 2.748, 9.51], [10.402, 6.494, 5.569], [3.466, 9.422, 22.17], [8.723, 9.417, 22.182], [4.613, 0.668, 22.604], [2.27, 9.293, 18.49], [9.321, 9.434, 18.432], [-0.313, 2.416, 20.785], [1.1, 7.711, 18.99], [4.939, 5.92, 20.785], [4.609, 4.171, 22.599], [3.503, 5.89, 16.632], [3.462, 5.918, 22.169], [7.469, 2.417, 20.599], [4.47, 8.215, 12.764], [0.804, 0.668, 21.067], [6.285, 4.263, 18.922], [10.078, 7.596, 15.921], [7.849, 0.737, 17.042], [7.468, 5.957, 18.325], [-0.31, 9.418, 20.787], [7.464, 5.92, 20.598], [0.97, 0.623, 18.86], [0.848, 4.133, 18.844], [3.31, 3.976, 18.206], [0.799, 7.667, 21.063], [4.921, 0.62, 17.29], [2.33, 2.251, 18.366], [6.484, 7.655, 19.008], [2.173, 0.673, 22.542], [9.922, 0.385, 17.359], [9.866, 7.663, 22.597], [4.881, 4.372, 16.845], [4.609, 7.669, 22.6], [5.133, 4.078, 14.977], [6.295, 0.581, 18.967], [7.427, 0.669, 22.56], [4.635, 7.589, 16.551], [3.464, 2.418, 22.172], [3.537, 0.607, 18.801], [2.212, 5.915, 20.58], [8.624, 7.148, 17.185], [0.8, 4.166, 21.065], [2.218, 9.429, 20.582], [9.507, 6.392, 14.325], [4.944, 9.421, 20.79], [7.329, 2.498, 18.459], [9.284, 2.003, 18.498], [2.169, 4.17, 22.538], [8.721, 2.414, 22.182], [-0.316, 5.916, 20.782], [0.885, 6.417, 16.744], [7.424, 7.669, 22.555], [6.054, 4.169, 21.081], [9.866, 4.165, 22.599], [5.658, 2.48, 17.285], [2.216, 2.416, 20.581], [4.621, 10.193, 13.24], [2.17, 7.67, 22.532], [5.612, 0.685, 15.398], [7.412, 9.357, 18.516], [8.535, 4.252, 17.739], [8.718, 5.915, 22.181], [6.246, 9.133, 16.787], [7.423, 4.168, 22.555], [7.473, 9.426, 20.599], [2.169, 5.993, 18.208], [9.87, 0.666, 22.602], [9.195, 9.559, 15.614], [6.058, 0.67, 21.084], [3.118, 1.605, 16.53], [4.943, 2.419, 20.791], [6.054, 7.67, 21.082], [-0.015, 2.886, 10.96], [7.401, 10.162, 15.592], [8.194, 1.482, 13.047], [-0.431, 3.454, 17.877], [6.311, 7.984, 12.268], [4.291, 7.708, 14.646], [1.346, 0.784, 14.364], [0.565, 2.4, 16.767], [2.376, 0.094, 15.71], [7.248, 10.452, 13.723], [7.947, 4.142, 14.407], [3.526, 7.686, 18.332], [-0.251, 10.262, 13.834], [6.055, 6.052, 16.909], [10.173, 7.201, 12.583], [0.236, 8.526, 13.809], [1.056, 9.616, 16.706], [0.436, 2.376, 14.888], [9.392, 1.406, 14.477], [1.298, 6.634, 11.99], [6.324, 3.887, 13.726]]}, "run_times": ["melt and quench of 2 cells with the learned potential PET-MAD, 64 runs (164 atoms): 2,758 to 4,999 s each on 4 vCPUs (AMD EPYC, Intel Xeon).", "r²SCAN relaxation, 128 runs (164 atoms): 114 to 558 s each on 16 vCPUs (AMD EPYC, Intel Xeon).", "HSE06 single point, 4 runs (164 atoms): 427 to 525 s each on 16 vCPUs (AMD EPYC)."]}